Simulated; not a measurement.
{"title": "an adsorbed Ru atom taking I from the terrace, and leaving as RuI, on Ru(0001) with 1 I on the cell's terrace", "sort": "a metal adatom's uptake of a ligand, and its desorption", "process": "chemical etching, by neutral molecules or atoms in a vacuum, with no ions, light or solvent", "equation": "*Ru + *I → RuI(g)", "notation": "A star marks an atom or group that is bound to the metal, and (g) one molecule in the gas. The adatom is written with every ligand that touches it, whether or not that also touches the terrace.", "surface": "Ru(0001), with one Ru adatom as *Ru, and 1 further I on the terrace in each cell (1.0 per nm²). A learned potential relaxed 240 arrangements, and DFT 3 of the lowest that have just those ligands on the adatom, a further I near it and a whole terrace. The lowest that kept those ligands and the terrace in DFT began the search for paths. But the energies count from a form that r²SCAN+rVV10 puts about 0.06 eV lower. It came from a later check, which compared the minima that DFT had already met with any new ones that a learned potential proposed and DFT relaxed, with the further I at any distance. Another may be lower still.", "series": [{"series": "A metal's adatom takes a ligand from the terrace and desorbs (the element that it takes: I; the atoms of that element that it already has: 0; its other ligands, which are O atoms: 0; the atoms of that element on the cell's terrace: 1)", "what_changes": "the metal and its face", "here": "Ru on Ru(0001)"}, {"series": "A metal's adatom takes a ligand from the terrace and desorbs (the metal and its face: Ru on Ru(0001); the atoms of that element that it already has: 0; its other ligands, which are O atoms: 0; the atoms of that element on the cell's terrace: 1)", "what_changes": "the element that it takes", "here": "I"}, {"series": "A metal's adatom takes a ligand from the terrace and desorbs (the metal and its face: Ru on Ru(0001); the element that it takes: I; its other ligands, which are O atoms: 0; the atoms of that element on the cell's terrace: 1)", "what_changes": "the atoms of that element that it already has", "here": 0}], "method": {"slab": "The slab was cut from the bulk crystal, with 4 atomic layers. The lowest 2 are held at the bulk's places. For this record DFT relaxed all but the 32 held atoms of the slab's 66 (Ru₆₅I), in a periodic cell of 10.79 by 10.79 Å at 120° (1.01 nm²) that is 22.5 Å high.", "dft": "Plane-wave PAW DFT, with a cutoff of 510 eV (around which the plane waves fade out), a 3×3 mesh of k-points shifted from Γ by 0.5 and 0.5 of a step, Gaussian smearing of 0.2 eV and a dipole correction. Each gas is one molecule in a box, at the same cutoff. Structures were converged on r²SCAN+rVV10's own forces, to 0.03 eV/Å unless a doubt says otherwise, by our optimiser, in which a learned potential only chooses the next point. Each energy is then a single point with a search for lower electronic states, magnetic ones included. The values in rev-vdW-DF2 and RPBE are such single points on r²SCAN+rVV10's structures, and not those methods' own minima or saddles. RPBE has no dispersion term, so can put a state that dispersion binds, as it does a large adsorbed molecule, far too high.", "search": "Paths were searched with the potential PET-MAD (PET-MAD-S 1.6, learned from r²SCAN without spin), with D3(BJ) added. From 2 choices of reacting atoms it relaxed 95 poses with the bonds half made, tried to climb from 2 of them to saddles, and drove the bonds from 10 other starts, and found 10 paths, repeats included. The choices were of these sorts: with I pulled along the terrace; with I pulled off the terrace. 6 of the lowest paths were then tried in DFT. The record gives the lowest, preferring those without side reactions. Each saddle has a negative curvature in DFT, and was followed down on both sides. A lower path, or another reaction altogether, may exist. Beside those counts, a second search from 22 new starts, with another learned potential, offered DFT two further paths. The path that is given came from it.", "zero_point_terms": "They are harmonic, from the vibrations of 8 atoms at and around the reacting bonds, with all the others held.", "warnings": "The optimiser's points go through the program's interface for dynamics, which can warn of a trajectory's energy whenever the search jumps to an unrelated structure. A real change of electronic state at a given structure shows against its single point, and is then listed as a doubt."}, "known_errors": ["This sort of step hasn't been checked against measurements. In a related check of 14 measured bonds of H, O, Cl and I atoms to metals, r²SCAN+rVV10 overbound by a mean 12% (28% in the four with a halogen), where RPBE erred by 5%.", "In 25 such steps whose site and path were searched again, from other seeds and harder, the barrier moved by a mean 0.09 eV (16%). It fell by 0.1 to 0.2 eV in four, and rose by 0.1 to 0.5 eV in six. ", "Energies are electronic ones, extrapolated to no smearing, with no zero-point, thermal or entropy terms and no spin–orbit coupling. They hold for this slab and coverage, and the slab's size wasn't varied for this case.", "The adatom stands for one that a step edge, an ion or earlier etching has supplied, and the cost of making it isn't included. Real metals often etch through a thicker reacted layer, or as dimers and trimers, which weren't calculated."], "doubts": ["The leaving molecule has an open shell, for which semilocal DFT without spin–orbit coupling is less sure. That bears only on the energies to the gas."], "reacting_bonds": {"mechanism_searched": "The adatom binds one more I, which may also stay bound to the terrace. The path ends at the adsorbed RuI, if that has a minimum, and the desorption is then given only as an energy.", "bonds_to_form": ["Ru65–I66"], "bonds_free_to_break_or_stay": ["Ru51–I66", "Ru52–I66"]}, "outcome": "One saddle was found on the path. The path's end lies 0.26 eV above the saddle, so the whole step needs more than its barrier. The step's largest rise is from the surface before the step to the products apart. The barrier counts from before a move of 1.5 Å to the path's start, whose own saddle wasn't located. At the path's end the new ligand is on 1 terrace atom.", "values": [{"quantity": "barrier, for a part of the step", "definition": "The energy of the saddle less that of the surface before the step. The path itself starts 0.07 eV above the latter, and no barrier between those two was calculated.", "eV": {"r²SCAN+rVV10": 0.25, "rev-vdW-DF2": 0.25, "RPBE": 0.23}, "agreement": "The slab's 2 methods with dispersion span 0.00 eV, or 0% of r²SCAN+rVV10's value.", "zero_point_term_to_add_eV": {"r²SCAN+rVV10": 0.0}}, {"quantity": "largest rise", "definition": "Each method's own largest rise from one state to a later one, between the reactants and the products, among the states that it calculated. In r²SCAN+rVV10 it's from the surface before the step to the products apart.", "eV": {"r²SCAN+rVV10": 6.1, "rev-vdW-DF2": 6.35, "RPBE": 4.81}, "agreement": "The slab's 2 methods with dispersion span 0.25 eV, or 4% of r²SCAN+rVV10's value.", "zero_point_term_to_add_eV": {"r²SCAN+rVV10": -0.04}}, {"quantity": "reaction energy", "definition": "The energy of the products apart less that of the surface before the step. It's negative where the step releases energy. The surface after was relaxed from this path's end, and may not be in its lowest form.", "eV": {"r²SCAN+rVV10": 6.1, "rev-vdW-DF2": 6.35, "RPBE": 4.81}, "agreement": "The slab's 2 methods with dispersion agree on the sign, and span 0.25 eV, or 4% of r²SCAN+rVV10's value. RPBE, without dispersion, has the same sign as r²SCAN+rVV10.", "zero_point_term_to_add_eV": {"r²SCAN+rVV10": -0.04}}, {"quantity": "reaction energy before anything leaves", "definition": "The energy of the path's end less that of the surface before the step. The path's end may not be the adsorbed product's lowest form.", "eV": {"r²SCAN+rVV10": 0.51, "rev-vdW-DF2": 0.5, "RPBE": 0.4}, "agreement": "The slab's 2 methods with dispersion agree on the sign, and span 0.01 eV, or 2% of r²SCAN+rVV10's value. RPBE, without dispersion, has the same sign as r²SCAN+rVV10.", "zero_point_term_to_add_eV": {"r²SCAN+rVV10": -0.01}}, {"quantity": "desorption energy of what leaves", "definition": "The energy of the products apart less that of the path's end. It includes the surface's relaxation afterwards, and no barrier to it was searched for. The path's end may not be the adsorbed product's lowest form.", "eV": {"r²SCAN+rVV10": 5.59, "rev-vdW-DF2": 5.86, "RPBE": 4.41}, "agreement": "The slab's 2 methods with dispersion agree on the sign, and span 0.27 eV, or 5% of r²SCAN+rVV10's value. RPBE, without dispersion, has the same sign as r²SCAN+rVV10.", "zero_point_term_to_add_eV": {"r²SCAN+rVV10": -0.03}}, {"quantity": "reaction energy to the lowest adsorbed product found", "definition": "The energy of the lowest adsorbed product found, less that of the surface before the step. It came from a later check, which compared the minima that DFT had already met with any new ones that a learned potential proposed and DFT relaxed. No path to it is given. In it the adatom is on 3 terrace atoms, and has I at 3.02 Å (on 3 terrace atoms).", "eV": {"r²SCAN+rVV10": 0.33, "rev-vdW-DF2": 0.38, "RPBE": 0.37}, "agreement": "The slab's 2 methods with dispersion agree on the sign, and span 0.05 eV, or 15% of r²SCAN+rVV10's value. RPBE, without dispersion, has the same sign as r²SCAN+rVV10."}, {"quantity": "desorption energy from the lowest adsorbed product found", "definition": "The energy of the products apart less that of this adsorbed product. No barrier to it was searched for.", "eV": {"r²SCAN+rVV10": 5.77, "rev-vdW-DF2": 5.97, "RPBE": 4.44}, "agreement": "The slab's 2 methods with dispersion agree on the sign, and span 0.20 eV, or 3% of r²SCAN+rVV10's value. RPBE, without dispersion, has the same sign as r²SCAN+rVV10."}], "notes": ["Where two minima follow each other on the path, the saddle between them wasn't located. They can differ in conformation or in bonding.", "No rate is given, since the barrier or the vibrations that were calculated don't support one.", "In rev-vdW-DF2 the atoms' moments differ much from r²SCAN+rVV10's in the surface before the step, the saddle and the path's end.", "In RPBE the atoms' moments differ much from r²SCAN+rVV10's in the surface before the step, the saddle and the path's end."], "states": {"about": "All of these are r²SCAN+rVV10's, unless a key names another method. An atom's number is its place in the cell, and a bonded neighbour is any atom within about 1.3 times the sum of the covalent radii, which at a saddle can be a mere contact. Energies count from the surface before the step, with any arriving gas far away. An imaginary wavenumber is from DFT's curvature along a direction that the optimiser's model gave, so its size is a lower limit. Atoms' moments are Hirshfeld's. Where a molecule has no bound empty level, its LUMO is a state of its box. A d band's centre is taken from 10 eV below the Fermi level to 5 eV above. The dipole is the whole cell's, and is positive where its positive end is on top.", "in_order": [{"state": "the surface before the step", "is": "a minimum", "energy_eV": 0.0, "lengths_Å": {"Ru65–I66": 6.24, "Ru51–I66": 2.72, "Ru52–I66": 2.72}, "bonded_neighbours_Å": {"Ru51": "9 Ru at 2.58 to 2.74, I66 2.72", "Ru52": "9 Ru at 2.58 to 2.74, I66 2.72", "Ru65": "Ru58 2.38, Ru54 2.38, Ru59 2.38", "I66": "Ru56 2.72, Ru51 2.72, Ru52 2.72"}, "bader_charges_e": {"Ru51": 0.0, "Ru52": 0.0, "Ru65": -0.06, "I66": -0.2}, "moments_muB": {"cell": 1.21, "Ru51": -0.01, "Ru52": -0.01, "Ru65": 0.95, "I66": 0.0}, "work_function_eV": 4.46, "d_band_centres_from_the_fermi_level_eV": {"Ru51": -1.78, "Ru52": -1.79, "Ru65": -1.55}, "dipole_e_Å": 0.39}, {"state": "the path's start", "is": "a minimum", "energy_eV": 0.07, "lengths_Å": {"Ru65–I66": 4.74, "Ru51–I66": 2.72, "Ru52–I66": 2.72}, "other_bonds_since_the_reactants": "Ru63–I66 formed, and Ru56–I66 parted"}, {"state": "the saddle", "is": "a saddle", "energy_eV": 0.25, "lengths_Å": {"Ru65–I66": 4.4, "Ru51–I66": 3.3, "Ru52–I66": 2.68}, "angles_deg": {"Ru51–I66–Ru65": 98, "Ru52–I66–Ru65": 110}, "imaginary_wavenumber_per_cm": 51, "bonded_neighbours_Å": {"Ru51": "9 Ru at 2.57 to 2.74", "Ru52": "9 Ru at 2.57 to 2.73, I66 2.68", "Ru65": "Ru59 2.37, Ru54 2.37, Ru58 2.37", "I66": "Ru52 2.68, Ru63 2.69"}, "bader_charges_e": {"Ru51": -0.01, "Ru52": -0.01, "Ru65": -0.05, "I66": -0.24}, "moments_muB": {"cell": 1.01, "Ru51": 0.0, "Ru52": 0.0, "Ru65": 0.78, "I66": 0.0}, "work_function_eV": 4.53, "dipole_e_Å": 0.35, "other_bonds_since_the_reactants": "Ru63–I66 formed, and Ru56–I66 parted"}, {"state": "intermediate 1", "is": "a minimum", "energy_eV": 0.07, "lengths_Å": {"Ru65–I66": 4.2, "Ru51–I66": 3.87, "Ru52–I66": 2.71}, "other_bonds_since_the_reactants": "Ru63–I66 and Ru64–I66 formed, and Ru56–I66 parted"}, {"state": "the path's end", "is": "a minimum", "energy_eV": 0.51, "lengths_Å": {"Ru65–I66": 2.76, "Ru51–I66": 4.08, "Ru52–I66": 4.09}, "bonded_neighbours_Å": {"Ru51": "9 Ru at 2.55 to 2.73", "Ru52": "9 Ru at 2.55 to 2.73", "Ru65": "Ru59 2.34, Ru58 2.34, Ru54 2.51, I66 2.76", "I66": "Ru63 2.73, Ru65 2.76"}, "bader_charges_e": {"Ru51": -0.04, "Ru52": -0.04, "Ru65": 0.05, "I66": -0.29}, "moments_muB": {"cell": 1.02, "Ru51": 0.0, "Ru52": 0.0, "Ru65": 0.78, "I66": 0.02}, "work_function_eV": 4.89, "dipole_e_Å": 0.16, "other_bonds_since_the_reactants": "Ru63–I66 formed, and Ru56–I66 parted"}, {"state": "the surface after the step", "is": "a minimum", "bonded_neighbours_Å": {"Ru51": "9 Ru at 2.57 to 2.70", "Ru52": "9 Ru at 2.57 to 2.70"}, "bader_charges_e": {"Ru51": -0.06, "Ru52": -0.06}, "work_function_eV": 5.15, "dipole_e_Å": 0.02}, {"state": "the leaving gas", "is": "a molecule of RuI", "lengths_Å": {"Ru65–I66": 2.51}, "bonded_neighbours_Å": {"Ru65": "I66 2.51", "I66": "Ru65 2.51"}, "bader_charges_e": {"Ru65": 0.33, "I66": -0.33}, "moments_muB": {"molecule": 3.0, "Ru65": 2.79, "I66": 0.21}, "homo_lumo_gap_eV": {"r²SCAN+rVV10": 1.37}}]}, "structures": {"about": "Positions in Å of the reacting groups and the atoms that hold them, with the vacuum along +z. The minima and saddles are r²SCAN+rVV10's. The slab is periodic in its plane, so two bonded atoms may be printed a cell apart.", "the path's start": "Ru51 9.46 5.43 12.32; Ru52 8.08 7.81 12.32; Ru54 2.57 3.05 12.37; Ru58 5.51 3.04 12.36; Ru59 4.03 5.59 12.36; Ru63 6.74 5.45 12.33; Ru65 4.04 3.89 14.02; I66 8.12 6.25 14.55", "the saddle": "Ru51 9.45 5.44 12.32; Ru52 8.10 7.81 12.31; Ru54 2.57 3.05 12.37; Ru58 5.51 3.04 12.37; Ru59 4.02 5.58 12.36; Ru63 6.75 5.44 12.31; Ru65 4.04 3.89 14.02; I66 7.43 6.64 14.62", "the path's end": "Ru51 9.46 5.45 12.30; Ru52 8.10 7.81 12.30; Ru54 2.57 3.05 12.38; Ru58 5.51 3.02 12.34; Ru59 4.02 5.61 12.34; Ru63 6.76 5.46 12.34; Ru65 4.22 4.00 14.02; I66 6.45 5.26 15.05"}, "run_times": ["search for an adatom's site with the learned potential PET-MAD and D3(BJ), 2 runs (66 atoms): 236 to 388 s each on 16 vCPUs (AMD EPYC).", "r²SCAN+rVV10 relaxation, with the learned potential PET-MAD choosing the steps, 10 runs (64 to 66 atoms): 158 to 2,725 s each on 16 vCPUs (AMD EPYC, AMD EPYC 9755, Intel Xeon, Intel Xeon 6975P-C).", "r²SCAN+rVV10 single point, with a search for lower electronic states, 14 runs (64 to 66 atoms): 489 to 3,168 s each on 16 vCPUs (AMD EPYC, AMD EPYC 9755, Intel Xeon).", "r²SCAN+rVV10 relaxations of a molecule in the DFT code, from several shapes and spins (2 atoms): 1,534 s on 8 vCPUs (AMD EPYC 9755).", "search for the step's paths with the learned potential PET-MAD and D3(BJ) (66 atoms): 389 s on 16 vCPUs (AMD EPYC).", "starts for a second search with the learned potential PET-MAD and D3(BJ) (66 atoms): 273 s on 8 vCPUs (AMD EPYC).", "searches for saddles and their ends with a learned potential, and not DFT (66 atoms): 77 s on one shared H100.", "single points on a second search's paths with the learned potential PET-MAD and D3(BJ) (66 atoms): 38 s on 4 vCPUs (Intel Xeon).", "r²SCAN+rVV10 search for saddles and their ends in the DFT code, with the learned potential PET-MAD choosing the steps (66 atoms): 30,038 s on 16 vCPUs (Intel Xeon).", "r²SCAN+rVV10 relaxation of a molecule in the DFT code, with the learned potential PET-MAD choosing the steps, 2 runs (2 atoms): 128 to 139 s each on 8 vCPUs (AMD EPYC).", "r²SCAN+rVV10 single point of a molecule in the DFT code, with a search for lower electronic states, 2 runs (2 atoms): 107 to 197 s each on 8 vCPUs (AMD EPYC 9755, Intel Xeon).", "rev-vdW-DF2 single point of a molecule in the DFT code, with a search for lower electronic states (2 atoms): 192 s on 8 vCPUs (AMD EPYC 9755).", "RPBE single point of a molecule in the DFT code, with a search for lower electronic states (2 atoms): 109 s on 8 vCPUs (AMD EPYC 9755).", "rev-vdW-DF2 single point, with a search for lower electronic states, 2 runs (66 atoms): 411 to 544 s each on 16 vCPUs (AMD EPYC 9755).", "RPBE single point, with a search for lower electronic states, 2 runs (66 atoms): 481 to 518 s each on 16 vCPUs (AMD EPYC 9755).", "rev-vdW-DF2 single points on 3 structures in the DFT code, with a search for lower electronic states (66 atoms): 861 s on 16 vCPUs (Intel Xeon 6975P-C).", "RPBE single points on 3 structures in the DFT code, with a search for lower electronic states (66 atoms): 948 s on 16 vCPUs (Intel Xeon 6975P-C).", "r²SCAN+rVV10 force constants by finite differences in the DFT code, 4 runs (64 to 66 atoms): 1,214 to 5,224 s each on 16 vCPUs (AMD EPYC 9755, Intel Xeon 6975P-C).", "r²SCAN+rVV10 force constants by finite differences in the DFT code (2 atoms): 216 s on 8 vCPUs (AMD EPYC 9755)."]}